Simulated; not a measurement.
{"material": "amorphous SiO₂/largely crystalline HfO₂ with an oxide layer of 75% Li and 25% Ba", "family": "dipole layers between amorphous silica and largely crystalline hafnia", "design": {"dopant": "Li", "codopant": "Ba", "share": 25}, "added_cations_1e14_per_cm2": {"Ba": 1.81, "Li": 5.44}, "method": "Learned potentials made this structure. NEP89 quenched the two films, and PET-MAD relaxed them, and then, with every mass set to 25 u, melted the middle of the stack at 5000 K, held it at 3200 K for 4.5 ps, cooled it to 1400 K in 9 ps and then to 100 K, and relaxed it. r²SCAN at 500 eV (PAW, Γ point, dipole correction) then relaxed it for up to 12 steps, towards 0.12 eV/Å. Atoms tagged 0 stayed where the potentials put them, and those tagged 2 moved as one body. The undoped stacks' and crystalline oxides' values were calculated beforehand in the DFT code, with the same PAW files. A threshold shift is the vacuum step of a blank, which is the same stack with a layer of HfO₂, less this stack's.", "check_against_measurements": "This method missed its check: for six elements, differences between mean shifts were 0.32 V off, where 0.25 was allowed and predicting no change gives 0.44. That supports a large change's direction, and not its size. The other quantities are unchecked. No measured shift was compared for Ba. No measured shift was compared for Li.", "limits": "There is no silicon channel, gate metal or fixed charge, and the layer was put at the interface by hand. The potentials have no explicit long-range electrostatics. PET-MAD's energies favour large dipoles more than r²SCAN's do, so it probably exaggerates differences between layers. The slab's free faces can set its gap. The melt's height is fixed by an assumed volume for each oxide, which the added thickness mostly repeats.", "note": "This is one small glass. Its step scatters from glass to glass by 0.6 to 1.2 V, depending on the layer, so only the mean of many is a prediction. A state's shares are as the DFT code divides it among the atoms, and another division would give other shares.", "zero_of_the_shifts": "The blank only adds HfO₂ to HfO₂, which should shift nothing, yet its vacuum step lies 0.26 ± 0.05 V from that of the stack with no layer, for an unknown cause. So the zero of these shifts is unsure by about that much, and those from the blank were mostly more negative than the measured ones.", "threshold_shift_of_all_cells_V": {"mean": -1.077, "standard_error": 0.077, "cells": 126, "mean_from_the_stack_with_no_layer": -0.805}, "r2SCAN": {"vacuum_step_hafnia_less_silica_eV": -1.234, "slab_gap_eV": 4.082, "highest_filled_state_shares": {"Si": 0.01, "O": 0.95, "Hf": 0.03, "Ba": 0.0, "Li": 0.01}, "lowest_empty_state_shares": {"Si": 0.0, "O": 0.44, "Hf": 0.56, "Ba": 0.0, "Li": 0.0}, "threshold_shift_V": -0.306, "largest_force_left_eV_per_angstrom": 0.077, "dopants": {"Ba": {"effective_coordination_number": 6.41, "oxygen_bond_angstrom": 2.839, "share_of_its_oxygens_on_Si": 0.67, "share_of_its_oxygens_on_Hf": 0.5}, "Li": {"effective_coordination_number": 3.09, "oxygen_bond_angstrom": 1.935, "share_of_its_oxygens_on_Si": 0.56, "share_of_its_oxygens_on_Hf": 0.62}}, "Si_O_Si_bridges": 44, "oxygens_on_one_Si": 9, "O_O_bonds": 0}, "structure_from_the_learned_potentials": {"cell_angstrom": [10.5, 10.5, 29.0], "elements": "Si O Si O O O O Si Si Si O Si Si O O O O O Si O O O Si Si O O Si O O Si Si O Si O O O O O Si O O Si O O O O O Si Si O O O O Si Si O O O O O O Si Si O O O O Si O Si O O O Hf Hf O Hf Hf O Hf Hf O O O O O O O O O Hf Hf Hf O O O O O O O Hf Hf Hf Hf O O O O Hf O O O Hf O O Hf O O O O O Hf O O O O O Hf O O O O Hf O Hf Hf Hf Hf O O O O O Hf O Ba Li Li Ba O Li Li O Li O Li O", "tags": "1111100100001101100111010101011000010011100001010010110000011100101110112221112112112111112221111212111212121111121222121121221211121111121112211111111111111", "positions_angstrom": [[6.556, 5.507, 9.99], [1.888, 1.923, 14.754], [1.121, 3.777, 11.01], [7.181, 3.873, 15.723], [7.213, 0.976, 9.931], [4.228, 0.771, 6.377], [3.615, 0.023, 8.732], [0.611, 6.582, 10.419], [8.544, 1.323, 6.493], [1.654, 8.799, 6.998], [7.317, 7.693, 6.475], [6.32, 3.353, 6.53], [7.405, 9.158, 13.563], [7.199, 6.203, 11.293], [10.498, 6.438, 8.919], [4.072, 0.99, 12.658], [0.359, 5.205, 11.257], [3.289, 8.769, 6.828], [4.272, 9.977, 7.347], [5.8, 2.187, 14.194], [0.615, 7.71, 13.89], [8.904, 9.015, 12.988], [1.027, 1.058, 6.209], [6.335, 2.404, 9.607], [3.034, 5.487, 8.394], [4.449, 4.179, 15.098], [7.544, 6.204, 7.117], [10.359, 7.679, 11.325], [8.376, 9.32, 8.358], [5.974, 3.842, 14.617], [7.235, 6.27, 12.907], [3.107, 3.1, 7.504], [0.102, 6.146, 7.339], [7.594, 2.522, 5.945], [7.888, 10.376, 6.078], [1.378, 3.332, 12.699], [9.104, 5.886, 6.81], [1.35, 9.315, 8.539], [0.274, 1.002, 11.146], [9.695, 0.051, 10.388], [2.266, 6.812, 10.461], [2.081, 4.222, 8.039], [1.308, 1.248, 7.814], [0.946, 4.78, 7.031], [2.177, 1.953, 5.43], [10.45, 2.55, 10.912], [8.712, 1.345, 8.138], [5.336, 0.668, 13.561], [7.343, 9.203, 7.078], [6.665, 4.953, 6.537], [6.442, 4.941, 13.462], [1.139, 9.95, 5.95], [6.927, 3.921, 10.031], [3.337, 5.615, 10.013], [8.544, 0.18, 9.262], [5.803, 9.532, 7.469], [6.145, 2.661, 8.008], [0.892, 7.412, 6.689], [7.179, 6.339, 8.696], [7.038, 6.742, 15.775], [1.336, 3.687, 9.352], [0.664, 2.199, 13.69], [2.012, 0.276, 8.926], [4.918, 3.121, 5.692], [2.883, 4.402, 11.077], [10.025, 1.533, 5.848], [1.747, 0.672, 10.455], [9.857, 7.678, 12.893], [4.958, 2.183, 10.33], [3.613, 2.255, 6.203], [4.933, 5.823, 10.139], [6.627, 10.418, 12.876], [2.055, 9.637, 21.721], [9.061, 7.965, 22.851], [0.322, 5.529, 21.243], [0.311, 8.895, 19.492], [9.052, 2.632, 20.624], [8.944, 2.619, 16.29], [9.07, 4.539, 21.748], [5.689, 8.254, 15.839], [5.501, 8.134, 19.317], [7.312, 6.72, 22.979], [5.509, 4.695, 17.68], [7.318, 1.082, 20.462], [5.559, 1.573, 22.425], [5.565, 1.667, 18.723], [7.291, 9.019, 19.422], [5.513, 9.818, 17.522], [0.805, 4.31, 15.861], [7.481, 1.33, 16.615], [3.802, 0.238, 22.258], [7.303, 0.237, 22.27], [5.558, 7.974, 22.844], [3.761, 9.092, 19.426], [3.83, 3.626, 20.219], [0.348, 6.215, 19.316], [2.008, 9.872, 17.764], [3.813, 9.16, 23.561], [5.516, 7.237, 17.607], [9.062, 1.569, 22.441], [0.243, 0.34, 18.498], [1.922, 2.702, 16.738], [3.769, 0.494, 18.417], [3.822, 5.532, 21.241], [3.726, 6.433, 19.259], [2.06, 1.573, 22.423], [7.476, 6.302, 19.235], [2.05, 7.066, 21.044], [3.906, 5.82, 17.266], [3.756, 1.087, 20.427], [0.202, 1.576, 16.806], [0.507, 0.808, 12.757], [2.074, 2.658, 20.643], [5.572, 4.546, 21.738], [9.016, 1.748, 18.706], [0.3, 0.235, 22.268], [5.552, 7.066, 21.039], [3.811, 6.718, 22.982], [2.487, 4.428, 17.663], [0.307, 9.155, 23.569], [2.03, 1.823, 18.664], [7.377, 0.455, 18.439], [7.301, 9.158, 23.57], [1.881, 7.004, 17.284], [2.071, 4.543, 21.74], [0.312, 6.714, 22.988], [7.312, 3.628, 20.193], [7.326, 5.53, 21.241], [0.313, 3.601, 20.198], [9.743, 2.478, 14.413], [6.534, 7.743, 13.302], [5.56, 9.638, 21.709], [7.309, 5.512, 17.272], [9.085, 9.728, 17.848], [0.35, 5.579, 17.37], [9.047, 7.902, 19.106], [5.577, 2.627, 20.624], [2.057, 7.969, 22.85], [3.994, 7.181, 15.549], [9.068, 4.353, 17.415], [0.31, 1.04, 20.43], [9.064, 7.062, 21.043], [9.055, 9.633, 21.724], [2.045, 7.945, 19.079], [8.826, 6.433, 13.269], [2.172, 9.626, 14.967], [5.732, 0.732, 16.122], [8.788, 8.504, 16.198], [2.239, 5.589, 13.847], [4.877, 10.14, 14.786], [3.906, 2.746, 11.626], [4.416, 0.527, 10.806], [3.739, 1.679, 16.677], [3.775, 2.328, 14.674], [9.333, 6.996, 17.292], [5.143, 2.938, 17.378], [7.419, 9.296, 15.168]]}, "structure_after_r2SCAN": {"cell_angstrom": [10.5, 10.5, 29.0], "elements": "Si O Si O O O O Si Si Si O Si Si O O O O O Si O O O Si Si O O Si O O Si Si O Si O O O O O Si O O Si O O O O O Si Si O O O O Si Si O O O O O O Si Si O O O O Si O Si O O O Hf Hf O Hf Hf O Hf Hf O O O O O O O O O Hf Hf Hf O O O O O O O Hf Hf Hf Hf O O O O Hf O O O Hf O O Hf O O O O O Hf O O O O O Hf O O O O Hf O Hf Hf Hf Hf O O O O O Hf O Ba Li Li Ba O Li Li O Li O Li O", "tags": "1111100100001101100111010101011000010011100001010010110000011100101110112221112112112111112221111212111212121111121222121121221211121111121112211111111111111", "positions_angstrom": [[6.589, 5.521, 9.994], [1.998, 1.98, 14.664], [1.131, 3.795, 10.986], [7.221, 3.932, 15.683], [7.21, 0.983, 9.923], [4.228, 0.771, 6.377], [3.615, 0.023, 8.732], [0.668, 6.61, 10.388], [8.544, 1.323, 6.493], [1.654, 8.799, 6.998], [7.317, 7.693, 6.475], [6.32, 3.353, 6.53], [7.519, 9.24, 13.435], [7.277, 6.253, 11.249], [10.498, 6.438, 8.919], [4.145, 1.044, 12.609], [0.413, 5.246, 11.24], [3.289, 8.769, 6.828], [4.272, 9.977, 7.347], [5.959, 2.229, 14.069], [0.721, 7.792, 13.825], [9.011, 9.084, 12.868], [1.027, 1.058, 6.209], [6.352, 2.425, 9.606], [3.034, 5.487, 8.394], [4.536, 4.201, 14.918], [7.544, 6.204, 7.117], [10.455, 7.746, 11.266], [8.376, 9.32, 8.358], [6.08, 3.879, 14.507], [7.356, 6.332, 12.858], [3.107, 3.1, 7.504], [0.102, 6.146, 7.339], [7.594, 2.522, 5.945], [7.888, 10.376, 6.078], [1.47, 3.344, 12.616], [9.104, 5.886, 6.81], [1.35, 9.315, 8.539], [0.268, 1.047, 11.135], [9.698, 0.081, 10.383], [2.32, 6.848, 10.429], [2.081, 4.222, 8.039], [1.308, 1.248, 7.814], [0.946, 4.78, 7.031], [2.177, 1.953, 5.43], [10.426, 2.593, 10.91], [8.712, 1.345, 8.138], [5.458, 0.73, 13.443], [7.343, 9.203, 7.078], [6.665, 4.953, 6.537], [6.587, 4.992, 13.393], [1.139, 9.95, 5.95], [6.954, 3.935, 10.031], [3.38, 5.638, 9.992], [8.544, 0.18, 9.262], [5.803, 9.532, 7.469], [6.145, 2.661, 8.008], [0.892, 7.412, 6.689], [7.179, 6.339, 8.696], [7.19, 6.845, 15.637], [1.35, 3.666, 9.345], [0.752, 2.255, 13.642], [2.012, 0.276, 8.926], [4.918, 3.121, 5.692], [2.923, 4.435, 11.033], [10.025, 1.533, 5.848], [1.742, 0.709, 10.442], [9.967, 7.75, 12.83], [4.967, 2.227, 10.315], [3.613, 2.255, 6.203], [4.972, 5.859, 10.143], [6.716, 10.465, 12.72], [2.226, 9.87, 21.548], [9.232, 8.199, 22.679], [0.492, 5.762, 21.07], [0.474, 9.117, 19.354], [9.221, 2.864, 20.454], [9.07, 2.748, 16.24], [9.241, 4.773, 21.576], [5.835, 8.348, 15.665], [5.648, 8.37, 19.143], [7.482, 6.954, 22.807], [5.617, 4.887, 17.552], [7.503, 1.304, 20.294], [5.73, 1.807, 22.253], [5.74, 1.907, 18.566], [7.465, 9.205, 19.262], [5.675, 10.026, 17.431], [1.08, 4.545, 15.648], [7.628, 1.425, 16.452], [3.973, 0.472, 22.086], [7.474, 0.471, 22.097], [5.729, 8.208, 22.672], [3.911, 9.33, 19.296], [4.002, 3.868, 20.062], [0.516, 6.44, 19.13], [2.165, 10.086, 17.626], [3.984, 9.394, 23.389], [5.641, 7.434, 17.452], [9.232, 1.803, 22.269], [0.416, 0.554, 18.349], [2.116, 2.907, 16.584], [3.95, 0.725, 18.275], [3.992, 5.766, 21.069], [3.884, 6.671, 19.109], [2.231, 1.807, 22.251], [7.66, 6.497, 19.054], [2.221, 7.3, 20.872], [4.024, 6.011, 17.149], [3.937, 1.334, 20.269], [0.39, 1.81, 16.702], [0.529, 0.855, 12.741], [2.251, 2.902, 20.478], [5.742, 4.78, 21.566], [9.138, 2.01, 18.492], [0.471, 0.469, 22.096], [5.723, 7.299, 20.866], [3.982, 6.952, 22.81], [2.585, 4.652, 17.578], [0.478, 9.389, 23.397], [2.22, 2.047, 18.518], [7.516, 0.629, 18.293], [7.472, 9.392, 23.397], [2.066, 7.25, 17.117], [2.241, 4.777, 21.567], [0.482, 6.948, 22.816], [7.482, 3.862, 20.021], [7.497, 5.764, 21.068], [0.481, 3.835, 20.033], [9.858, 2.617, 14.364], [6.642, 7.814, 13.23], [5.731, 9.872, 21.537], [7.444, 5.648, 17.138], [9.265, 9.951, 17.702], [0.539, 5.794, 17.166], [9.23, 8.101, 18.92], [5.746, 2.863, 20.457], [2.228, 8.202, 22.677], [4.152, 7.276, 15.364], [9.258, 4.575, 17.198], [0.441, 1.281, 20.257], [9.235, 7.296, 20.871], [9.226, 9.866, 21.551], [2.202, 8.182, 18.92], [8.942, 6.508, 13.206], [2.306, 9.66, 14.884], [5.91, 0.839, 15.96], [8.979, 8.711, 16.037], [2.432, 5.679, 13.654], [5.025, 10.204, 14.676], [3.867, 2.764, 11.587], [4.452, 0.561, 10.732], [3.915, 1.859, 16.52], [3.874, 2.336, 14.513], [9.541, 7.236, 17.104], [5.39, 3.114, 17.131], [7.555, 9.417, 15.033]]}, "run_times": ["melt and quench of 2 cells with the learned potential PET-MAD, 64 runs (157 atoms): 1,957 to 4,808 s each on 4 vCPUs (AMD EPYC, Intel Xeon).", "r²SCAN relaxation, 126 runs (157 atoms): 85 to 944 s each on 16 vCPUs (AMD EPYC, Intel Xeon).", "HSE06 single point, 4 runs (157 atoms): 383 to 562 s each on 16 vCPUs (AMD EPYC)."]}